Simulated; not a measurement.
{"formula": "Ba2LaCu2TaO8", "space_group": "P4/mmm", "property": "thermal expansion", "method": {"name": "harmonic phonons by finite displacements in r²SCAN", "program": "Our DFT code for the forces and phonopy 4.13 for the interpolation, with our own scripts for the force constants and sums", "known_error": "In our tests of r²SCAN, 11 of 136 crystals with a measured structure had an imaginary mode, and in 7 crystals whose lowest mode was at 20i to 73i cm⁻¹, VASP's lay within 9 cm⁻¹ of it."}, "notes": ["The values leave out spin–orbit coupling.", "The remaining notes are on the crystal's structure and ground state.", "r²SCAN can choose the wrong magnetic order, or give one to a crystal that really has none."], "caution": "Some of these results are doubtful; see the notes after them.", "structure": {"cell": {"a": 3.971, "c": 12.07}, "sites": [["Ba", "2g", 0, 0, 0.3055], ["La", "1a", 0, 0, 0], ["Cu", "2h", 0.5, 0.5, 0.1447], ["Ta", "1d", 0.5, 0.5, 0.5], ["O", "2e", 0, 0.5, 0.5], ["O", "2h", 0.5, 0.5, 0.3373], ["O", "4i", 0, 0.5, 0.1303]], "relaxed_in": "r²SCAN", "starting_structure": "a calculated one from the Materials Project"}, "values": {"mean_linear_expansion_at_300_K_1e-6_per_K": null}, "ground_state": {"method": "r²SCAN", "program": "our DFT code", "energy_above_hull_meV_per_atom": 0, "magnetic_order": "antiferromagnetic"}, "notes_on_the_results": {"notes": ["No expansion was calculated, since the quasi-harmonic approximation needs every phonon to be real.", "There are imaginary modes at 2 of the 8 wavevectors that were calculated. The lowest calculated mode is 95i cm⁻¹ at A. It has 100% of its kinetic energy on O, and moves the atoms mostly perpendicular to c. O moves furthest. So the crystal would distort at 0 K, unless zero-point motion prevents it. Heat can make such a structure stable, which harmonic phonons can't show.", "The remaining notes are on the crystal's structure and ground state.", "Without a U, the gap in r²SCAN of a compound with moments on an open d shell can be several times too narrow."]}, "run_times": {"this_property": ["Our DFT code, r²SCAN single point, 29 runs (spin-polarised): from 39 s (28 atoms, 144 k-points) to 4.8 min (56 atoms, 72 k-points) on 16 vCPUs (AMD EPYC), summing to 69 min.", "Our DFT code, r²SCAN single point, 29 runs (56 atoms, 72 k-points, spin-polarised): 1.8 to 8.2 min each on 16 vCPUs, summing to 2.4 h.", "Our DFT code, PBEsol+U single point, 3 runs (28 atoms, spin-polarised): from 19 s (32 k-points) to 40 s (100 k-points) on 4 vCPUs (AMD EPYC), summing to 94 s.", "Our DFT code, PBEsol+U single point (28 atoms, 128 k-points, spin-polarised): 17 s on 16 vCPUs (AMD EPYC).", "Our DFT code, PBEsol+U search for the lowest filling of the orbitals (28 atoms, 8 k-points, spin-polarised, light settings): 16 s on 4 vCPUs (AMD EPYC).", "Our DFT code, PBEsol+U relaxation (28 atoms, 75 k-points, spin-polarised, 6 steps): 19 s on 16 vCPUs (AMD EPYC).", "Our DFT code, PBEsol+U single point with band energies, 3 runs (28 atoms, 100 k-points, spin-polarised): from 10 s (bands at 10 k-points) to 29 s (bands at 60 k-points) on 16 vCPUs (AMD EPYC), summing to 59 s.", "Our DFT code, PBEsol+U DFPT permittivity and Born charges with their ground state (28 atoms, 64 k-points, 240-point k-mesh for the field's response in a reduced basis, spin-polarised): 11 min on 32 vCPUs (AMD EPYC).", "phonopy, phonon spectrum and thermal properties from given force constants (14 atoms): 2 s on 4 vCPUs (AMD EPYC).", "phonopy, phonon density of states from given force constants (14 atoms): 1 s on 4 vCPUs (AMD EPYC).", "Together these used 62 vCPU-hours."]}}